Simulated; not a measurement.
{"series": "Capture at the (+3/+2) level of C_O in Hf₀.₅Zr₀.₅O₂ in hafnia's polar orthorhombic form, with Hf and Zr in alternate (001) planes, alone and with a neighbouring defect", "what_changes": "the neighbour", "about": "These values are gathered from the members' own records, and the series may have further members that aren't given here. A pair of members is compared in the methods that have both. The methods disagree on it if two put it in opposite orders, each by more than any stated margin, and it's otherwise too close to tell if one is within that margin. Signs are counted likewise. A percentage is null where the mean size is within the margin. Agreement between methods doesn't show that they're right.", "quantities": [{"quantity": "the level above the valence band, in eV", "methods_and_checks": ["DFT, in supercells of 120 to 224 sites, with the screened hybrid HSE06, r²SCAN with 1/ε∞ of exact exchange (DD-r²SCAN), the middle-range hybrid HISS and plain r²SCAN. Each has its own band edges and its own curves, along the line between the two charges' minima. A small v is a vacancy. HSE06's levels passed their lab check, missing 55 measured ones, mostly in Si, Ge and GaN, by 0.13 eV on average (10% of the gap), while HISS's and r²SCAN's failed it. HSE06's differences within a host missed by 0.14 eV, nearly their own mean size, its only three in oxides were about 0.4 eV too shallow, and no gate oxide or silicon nitride was checked."], "members": [{"member": "C_O", "note": "Its own record has further notes. In C_O(+3), C has left its site. In C_O(+2), C has left its site.", "HSE06": 2.96, "DD-r²SCAN": 3.37, "HISS": 3.59, "r²SCAN": 2.16}, {"member": "C_O–v_O", "note": "It lies on site 1 of O's 4 kinds (1 Hf and 2 Zr at a mean 2.11 Å in the crystal) and site 2 of O's 4 kinds (2 Hf and 1 Zr at a mean 2.11 Å in the crystal). Its own record has further notes. In C_O–v_O(+3), C has left its site. In C_O–v_O(+2), C has left its site.", "HSE06": 2.54, "DD-r²SCAN": 2.97, "HISS": 3.18, "r²SCAN": 1.81}, {"member": "C_O–H_i", "note": "It lies on site 1 of O's 4 kinds (1 Hf and 2 Zr at a mean 2.11 Å in the crystal). +2 is never the stable charge. Its own record has further notes. In C_O–H_i(+3), C has left its site. In C_O–H_i(+2), C has left its site.", "HSE06": 3.11, "DD-r²SCAN": 3.34, "HISS": 3.69, "r²SCAN": 2.15}, {"member": "Al_Hf–C_O", "note": "It lies on site 2 of O's 4 kinds (2 Hf and 1 Zr at a mean 2.11 Å in the crystal). +2 is never the stable charge. Its own record has further notes. In Al_Hf–C_O(+3), Al has left its site. In Al_Hf–C_O(+3), C has left its site. In Al_Hf–C_O(+2), C has left its site.", "HSE06": 3.45, "DD-r²SCAN": 3.7, "HISS": 3.98, "r²SCAN": 2.54}, {"member": "Al_Zr–C_O", "note": "It lies on site 1 of O's 4 kinds (1 Hf and 2 Zr at a mean 2.11 Å in the crystal). Its own record has further notes. In Al_Zr–C_O(+3), Al has left its site. In Al_Zr–C_O(+3), C has left its site. In Al_Zr–C_O(+2), C has left its site.", "HSE06": 3.38, "DD-r²SCAN": 3.63, "HISS": 3.91, "r²SCAN": 2.48}, {"member": "C_O–Ti_Hf", "note": "It lies on site 2 of O's 4 kinds (2 Hf and 1 Zr at a mean 2.11 Å in the crystal). +3 is never the stable charge. Its own record has further notes. In C_O–Ti_Hf(+3), C has left its site. In C_O–Ti_Hf(+2), C has left its site.", "HSE06": 2.48, "DD-r²SCAN": 2.86, "HISS": 3.01, "r²SCAN": 1.74}], "agreement": {"margin": 0.03, "all methods": {"on_each_member's_sign": {"agree": 6, "disagree": 0}, "on_each_pair's_order": {"agree": 14, "disagree": 0, "too_close_to_tell": 1}}, "DD-r²SCAN against HSE06": {"on_each_member's_sign": {"agree": 6, "disagree": 0}, "on_each_pair's_order": {"agree": 14, "disagree": 0, "too_close_to_tell": 1}, "mean_difference": 0.325, "mean_absolute_difference_as_percent_of_the_mean_size": 10.9, "mean_absolute_difference_in_changes_between_members_as_percent_of_their_mean_size": 21.4}, "HISS against HSE06": {"on_each_member's_sign": {"agree": 6, "disagree": 0}, "on_each_pair's_order": {"agree": 15, "disagree": 0}, "mean_difference": 0.573, "mean_absolute_difference_as_percent_of_the_mean_size": 19.2, "mean_absolute_difference_in_changes_between_members_as_percent_of_their_mean_size": 12.0}, "r²SCAN against HSE06": {"on_each_member's_sign": {"agree": 6, "disagree": 0}, "on_each_pair's_order": {"agree": 14, "disagree": 0, "too_close_to_tell": 1}, "mean_absolute_difference_as_percent_of_the_mean_size": 28.1, "mean_absolute_difference_in_changes_between_members_as_percent_of_their_mean_size": 23.4}}}, {"quantity": "the mean of the two charges' relaxation energies, in eV", "methods_and_checks": ["DFT, in supercells of 120 to 224 sites, with the screened hybrid HSE06, r²SCAN with 1/ε∞ of exact exchange (DD-r²SCAN), the middle-range hybrid HISS and plain r²SCAN. Each has its own band edges and its own curves, along the line between the two charges' minima. A small v is a vacancy. These missed their lab check: 20 in HSE06, mostly in GaN, were too large by 0.17 eV on average (53% of their mean), as an offset and not a factor, though changes within a host were good to 28%."], "members": [{"member": "C_O", "note": "Its own record has further notes. In C_O(+3), C has left its site. In C_O(+2), C has left its site.", "HSE06": 1.13, "DD-r²SCAN": 1.16, "HISS": 1.21, "r²SCAN": 1.07}, {"member": "C_O–v_O", "note": "It lies on site 1 of O's 4 kinds (1 Hf and 2 Zr at a mean 2.11 Å in the crystal) and site 2 of O's 4 kinds (2 Hf and 1 Zr at a mean 2.11 Å in the crystal). Its own record has further notes. In C_O–v_O(+3), C has left its site. In C_O–v_O(+2), C has left its site.", "HSE06": 1.1, "DD-r²SCAN": 1.13, "HISS": 1.17, "r²SCAN": 1.06}, {"member": "C_O–H_i", "note": "It lies on site 1 of O's 4 kinds (1 Hf and 2 Zr at a mean 2.11 Å in the crystal). +2 is never the stable charge. Its own record has further notes. In C_O–H_i(+3), C has left its site. In C_O–H_i(+2), C has left its site. r²SCAN's rests on an extended curve.", "HSE06": 2.46, "DD-r²SCAN": 2.58, "HISS": 2.7, "r²SCAN": 2.47}, {"member": "Al_Hf–C_O", "note": "It lies on site 2 of O's 4 kinds (2 Hf and 1 Zr at a mean 2.11 Å in the crystal). +2 is never the stable charge. Its own record has further notes. In Al_Hf–C_O(+3), Al has left its site. In Al_Hf–C_O(+3), C has left its site. In Al_Hf–C_O(+2), C has left its site.", "HSE06": 1.5, "DD-r²SCAN": 1.58, "HISS": 1.66, "r²SCAN": 1.4}, {"member": "Al_Zr–C_O", "note": "It lies on site 1 of O's 4 kinds (1 Hf and 2 Zr at a mean 2.11 Å in the crystal). Its own record has further notes. In Al_Zr–C_O(+3), Al has left its site. In Al_Zr–C_O(+3), C has left its site. In Al_Zr–C_O(+2), C has left its site.", "HSE06": 1.54, "DD-r²SCAN": 1.62, "HISS": 1.7, "r²SCAN": 1.45}, {"member": "C_O–Ti_Hf", "note": "It lies on site 2 of O's 4 kinds (2 Hf and 1 Zr at a mean 2.11 Å in the crystal). +3 is never the stable charge. Its own record has further notes. In C_O–Ti_Hf(+3), C has left its site. In C_O–Ti_Hf(+2), C has left its site.", "HSE06": 1.18, "r²SCAN": 1.07}]}, {"quantity": "the classical barrier to capturing an electron, in eV, where the level is in the gap and the curves give one under 2.5", "methods_and_checks": ["DFT, in supercells of 120 to 224 sites, with the screened hybrid HSE06, r²SCAN with 1/ε∞ of exact exchange (DD-r²SCAN), the middle-range hybrid HISS and plain r²SCAN. Each has its own band edges and its own curves, along the line between the two charges' minima. A small v is a vacancy. These missed their lab check: half of 16 in HSE06 were 0.12 to 2.3 eV where the measured activation energy is under 0.09, so a high one doesn't show that the real capture is slow."], "members": [{"member": "C_O", "note": "Its own record has further notes. In C_O(+3), C has left its site. In C_O(+2), C has left its site."}, {"member": "C_O–v_O", "note": "It lies on site 1 of O's 4 kinds (1 Hf and 2 Zr at a mean 2.11 Å in the crystal) and site 2 of O's 4 kinds (2 Hf and 1 Zr at a mean 2.11 Å in the crystal). Its own record has further notes. In C_O–v_O(+3), C has left its site. In C_O–v_O(+2), C has left its site."}, {"member": "C_O–H_i", "note": "It lies on site 1 of O's 4 kinds (1 Hf and 2 Zr at a mean 2.11 Å in the crystal). +2 is never the stable charge. Its own record has further notes. In C_O–H_i(+3), C has left its site. In C_O–H_i(+2), C has left its site. HSE06's, DD-r²SCAN's, HISS's and r²SCAN's rest on an extended curve.", "HSE06": 0.01, "DD-r²SCAN": 0.0, "HISS": 0.0, "r²SCAN": 0.02}, {"member": "Al_Hf–C_O", "note": "It lies on site 2 of O's 4 kinds (2 Hf and 1 Zr at a mean 2.11 Å in the crystal). +2 is never the stable charge. Its own record has further notes. In Al_Hf–C_O(+3), Al has left its site. In Al_Hf–C_O(+3), C has left its site. In Al_Hf–C_O(+2), C has left its site. DD-r²SCAN's, HISS's and r²SCAN's rest on an extended curve."}, {"member": "Al_Zr–C_O", "note": "It lies on site 1 of O's 4 kinds (1 Hf and 2 Zr at a mean 2.11 Å in the crystal). Its own record has further notes. In Al_Zr–C_O(+3), Al has left its site. In Al_Zr–C_O(+3), C has left its site. In Al_Zr–C_O(+2), C has left its site. DD-r²SCAN's, HISS's and r²SCAN's rest on an extended curve."}, {"member": "C_O–Ti_Hf", "note": "It lies on site 2 of O's 4 kinds (2 Hf and 1 Zr at a mean 2.11 Å in the crystal). +3 is never the stable charge. Its own record has further notes. In C_O–Ti_Hf(+3), C has left its site. In C_O–Ti_Hf(+2), C has left its site."}]}, {"quantity": "the classical barrier to capturing a hole, in eV, where the level is in the gap and the curves give one under 2.5", "methods_and_checks": ["DFT, in supercells of 120 to 224 sites, with the screened hybrid HSE06, r²SCAN with 1/ε∞ of exact exchange (DD-r²SCAN), the middle-range hybrid HISS and plain r²SCAN. Each has its own band edges and its own curves, along the line between the two charges' minima. A small v is a vacancy. These missed their lab check: half of 16 in HSE06 were 0.12 to 2.3 eV where the measured activation energy is under 0.09, so a high one doesn't show that the real capture is slow."], "members": [{"member": "C_O", "note": "Its own record has further notes. In C_O(+3), C has left its site. In C_O(+2), C has left its site."}, {"member": "C_O–v_O", "note": "It lies on site 1 of O's 4 kinds (1 Hf and 2 Zr at a mean 2.11 Å in the crystal) and site 2 of O's 4 kinds (2 Hf and 1 Zr at a mean 2.11 Å in the crystal). Its own record has further notes. In C_O–v_O(+3), C has left its site. In C_O–v_O(+2), C has left its site."}, {"member": "C_O–H_i", "note": "It lies on site 1 of O's 4 kinds (1 Hf and 2 Zr at a mean 2.11 Å in the crystal). +2 is never the stable charge. Its own record has further notes. In C_O–H_i(+3), C has left its site. In C_O–H_i(+2), C has left its site.", "HSE06": 0.07, "r²SCAN": 0.01}, {"member": "Al_Hf–C_O", "note": "It lies on site 2 of O's 4 kinds (2 Hf and 1 Zr at a mean 2.11 Å in the crystal). +2 is never the stable charge. Its own record has further notes. In Al_Hf–C_O(+3), Al has left its site. In Al_Hf–C_O(+3), C has left its site. In Al_Hf–C_O(+2), C has left its site."}, {"member": "Al_Zr–C_O", "note": "It lies on site 1 of O's 4 kinds (1 Hf and 2 Zr at a mean 2.11 Å in the crystal). Its own record has further notes. In Al_Zr–C_O(+3), Al has left its site. In Al_Zr–C_O(+3), C has left its site. In Al_Zr–C_O(+2), C has left its site."}, {"member": "C_O–Ti_Hf", "note": "It lies on site 2 of O's 4 kinds (2 Hf and 1 Zr at a mean 2.11 Å in the crystal). +3 is never the stable charge. Its own record has further notes. In C_O–Ti_Hf(+3), C has left its site. In C_O–Ti_Hf(+2), C has left its site."}]}]}